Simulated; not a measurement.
{"formula": "Hf5In2Al", "space_group": "I4/mmm", "property": "electric field gradients and quadrupole couplings", "method": {"name": "r²SCAN", "program": "dft", "known_error": "In our tests on 74 crystals, 83 quadrupole couplings of various elements lay typically 10% from the measured ones, and within 25% four times in five, though small ones can be far off."}, "notes": ["The gradients are for atoms at rest. Vzz is the tensor's principal value of largest size. A coupling is the size of eQVzz/h, for the isotope's tabulated quadrupole moment Q (Stone, IAEA, INDC(NDS)-0833, 2021). A site's number counts its element's sites in the structure's order.", "Spin–orbit coupling is left out, which can move the gradients at and beside Hf and In. In our tests it moved some heavy elements' by next to nothing, and Bi's in Bi₂Se₃ by over half."], "caution": "Some of these results are doubtful; see the notes after them.", "structure": {"cell": {"a": 4.307, "c": 17.991}, "sites": [["Hf", "2a", 0, 0, 0], ["Hf", "8g", 0, 0.5, 0.12], ["In", "4e", 0, 0, 0.2502], ["Al", "2b", 0, 0, 0.5]], "relaxed_in": "r²SCAN", "starting_structure": "a calculated one from the Alexandria database"}, "values": {"sites": {"Hf1": {"Vzz_1e21_V_per_m2": -20.1, "asymmetry": 0.0, "isotope": "177Hf", "quadrupole_coupling_size_MHz": 1636, "highest_NQR_line_MHz": 351}, "Hf2": {"Vzz_1e21_V_per_m2": -7.4, "asymmetry": 0.84, "isotope": "177Hf", "quadrupole_coupling_size_MHz": 603, "highest_NQR_line_MHz": 119}, "In": {"Vzz_1e21_V_per_m2": -14.5, "asymmetry": 0.0, "isotope": "115In", "quadrupole_coupling_size_MHz": 271, "highest_NQR_line_MHz": 45.1}, "Al": {"Vzz_1e21_V_per_m2": -0.31, "asymmetry": 0.0, "Vzz_axis": "along c", "isotope": "27Al", "quadrupole_coupling_size_MHz": 1.08, "highest_NQR_line_MHz": 0.325}}}, "ground_state": {"method": "r²SCAN", "program": "dft", "energy_above_hull_meV_per_atom": 21, "magnetic_order": "none"}, "notes_on_the_results": {"notes": ["By Löwdin's projections, Al's p orbital along the axis of Vzz holds 0.87 electrons, and the two across it 0.82 each on average. These counts move charge from anions to cations, so they compare only between sites with like neighbours, and to about 0.03 electron. In our tests an imbalance of under 0.2 electron followed the gradient poorly.", "At Hf1, Hf2 and In, a coarser mesh of k-points may change the gradient by up to a quarter, or by 0.04 × 10²¹ V/m² where it is small.", "Where the asymmetry is near 1, Vzz's sign and axis say little."]}, "run_times": {"this_property": ["r²SCAN single point with electric field gradients (8 atoms, 2,352 k-points): 17 s on 16 vCPUs (AMD EPYC).", "r²SCAN single point with electric field gradients (8 atoms, 1,125 k-points): 29 s on 4 vCPUs (AMD EPYC).", "r²SCAN single point (8 atoms, 512 k-points): 27 s on 4 vCPUs (AMD EPYC).", "Together these used 8.3 vCPU-minutes."]}}